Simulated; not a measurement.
{"formula": "MgAl2Si6O16", "space_group": "P1", "property": "infrared spectrum", "method": {"name": "r²SCAN, from the harmonic vibrations at Γ and the Born charges", "program": "dft", "known_error": "In our tests of r²SCAN on 200 measured infrared and Raman lines of 41 crystals, half of the frequencies were within 1.6% and nine in ten within 7%, soft ones worst, but no intensity was compared with a measurement."}, "notes": ["By symmetry, the optical modes are 72A, seen in both Raman and infrared spectra.", "Only a few kinds of bond are examined in naming a mode's motion, so it may also stretch others.", "The lines are at their harmonic, transverse frequencies. Stability away from Γ wasn't calculated. Intensities are areas, averaged over directions and for a mole of the formula as it's written. A relative one has the largest as 100. Only the main shares of the kinetic energy are given.", "The remaining notes are on the crystal's structure and ground state.", "The gap in r²SCAN is typically 20 to 30% too narrow, by our tests."], "structure": {"cell": {"a": 5.103, "b": 8.197, "c": 8.265, "alpha": 88.02, "beta": 89.12, "gamma": 85.61}, "sites": [["Mg", "1a", -0.0093, -0.0064, 0.0057], ["Al", "1a", 0.0727, 0.0368, 0.6625], ["Al", "1a", 0.7637, 0.7348, 0.1913], ["Si", "1a", 0.1948, 0.4015, 0.5255], ["Si", "1a", 0.2683, 0.2539, 0.189], ["Si", "1a", 0.267, 0.8916, 0.3342], ["Si", "1a", 0.5765, 0.8895, 0.831], ["Si", "1a", 0.7009, 0.5427, 0.6767], ["Si", "1a", 0.765, 0.3877, 0.029], ["O", "1a", 0.0564, 0.8386, 0.2008], ["O", "1a", 0.1326, 0.2325, 0.6097], ["O", "1a", 0.1253, 0.9094, 0.5055], ["O", "1a", 0.2293, 0.3823, 0.3297], ["O", "1a", 0.2721, 0.9643, 0.8332], ["O", "1a", 0.343, 0.071, 0.2556], ["O", "1a", 0.4622, 0.464, 0.593], ["O", "1a", 0.4892, 0.3058, 0.0601], ["O", "1a", 0.5293, 0.7732, 0.3385], ["O", "1a", 0.6112, 0.7278, 0.7257], ["O", "1a", 0.6708, 0.8537, 0.0152], ["O", "1a", 0.7875, 0.4357, 0.8398], ["O", "1a", 0.7772, 0.0251, 0.7731], ["O", "1a", 0.8087, 0.5334, 0.1419], ["O", "1a", 0.9533, 0.5393, 0.5555], ["O", "1a", 0.9974, 0.2367, 0.0783]], "relaxed_in": "r²SCAN", "starting_structure": "a calculated one from the Alexandria database"}, "values": {"infrared_active_lines": 72, "strongest_line_cm-1": 1133, "its_intensity_km_per_mol": 2478, "total_intensity_km_per_mol": 18606, "highest_polar_longitudinal_frequency_cm-1": 1252, "lines": [{"frequency_cm-1": 52, "symmetry": "A", "relative_intensity": 0, "raman_active": true, "kinetic_energy": "O 77%, Si 19%"}, {"frequency_cm-1": 66, "symmetry": "A", "relative_intensity": 0, "raman_active": true, "kinetic_energy": "O 64%, Si 23%"}, {"frequency_cm-1": 83, "symmetry": "A", "relative_intensity": 0, "raman_active": true, "kinetic_energy": "O 73%"}, {"frequency_cm-1": 100, "symmetry": "A", "relative_intensity": 0, "raman_active": true, "kinetic_energy": "O 78%, Si 18%"}, {"frequency_cm-1": 108, "symmetry": "A", "relative_intensity": 0, "raman_active": true, "kinetic_energy": "O 86%"}, {"frequency_cm-1": 127, "symmetry": "A", "relative_intensity": 0, "raman_active": true, "kinetic_energy": "O 88%"}, {"frequency_cm-1": 142, "symmetry": "A", "relative_intensity": 0, "raman_active": true, "kinetic_energy": "O 76%, Si 17%"}, {"frequency_cm-1": 158, "symmetry": "A", "relative_intensity": 0, "raman_active": true, "kinetic_energy": "O 87%"}, {"frequency_cm-1": 167, "symmetry": "A", "relative_intensity": 0, "raman_active": true, "kinetic_energy": "O 63%, Si 20%"}, {"frequency_cm-1": 171, "symmetry": "A", "relative_intensity": 0, "raman_active": true, "kinetic_energy": "O 68%, Si 18%"}, {"frequency_cm-1": 194, "symmetry": "A", "relative_intensity": 1, "raman_active": true, "kinetic_energy": "O 60%, Si 16%"}, {"frequency_cm-1": 206, "symmetry": "A", "relative_intensity": 0, "raman_active": true, "kinetic_energy": "O 71%"}, {"frequency_cm-1": 214, "symmetry": "A", "relative_intensity": 0, "raman_active": true, "kinetic_energy": "O 68%, Si 19%"}, {"frequency_cm-1": 227, "symmetry": "A", "relative_intensity": 1, "raman_active": true, "kinetic_energy": "O 77%"}, {"frequency_cm-1": 245, "symmetry": "A", "relative_intensity": 2, "raman_active": true, "kinetic_energy": "O 71%, Si 16%"}, {"frequency_cm-1": 257, "symmetry": "A", "relative_intensity": 0, "raman_active": true, "kinetic_energy": "O 79%, Si 16%"}, {"frequency_cm-1": 262, "symmetry": "A", "relative_intensity": 3, "raman_active": true, "kinetic_energy": "O 73%, Mg 16%"}, {"frequency_cm-1": 271, "symmetry": "A", "relative_intensity": 1, "raman_active": true, "kinetic_energy": "O 69%, Si 18%"}, {"frequency_cm-1": 286, "symmetry": "A", "relative_intensity": 1, "raman_active": true, "kinetic_energy": "O 80%"}, {"frequency_cm-1": 289, "symmetry": "A", "relative_intensity": 0, "raman_active": true, "kinetic_energy": "O 58%, Mg 25%"}, {"frequency_cm-1": 302, "symmetry": "A", "relative_intensity": 1, "raman_active": true, "kinetic_energy": "O 74%, Si 15%"}, {"frequency_cm-1": 312, "symmetry": "A", "relative_intensity": 2, "raman_active": true, "kinetic_energy": "O 74%"}, {"frequency_cm-1": 322, "symmetry": "A", "relative_intensity": 1, "raman_active": true, "kinetic_energy": "O 58%, Al 16%, Si 16%"}, {"frequency_cm-1": 328, "symmetry": "A", "relative_intensity": 0, "raman_active": true, "kinetic_energy": "O 56%, Mg 18%, Al 16%"}, {"frequency_cm-1": 347, "symmetry": "A", "relative_intensity": 0, "raman_active": true, "kinetic_energy": "O 80%"}, {"frequency_cm-1": 353, "symmetry": "A", "relative_intensity": 3, "raman_active": true, "kinetic_energy": "O 65%, Si 22%"}, {"frequency_cm-1": 362, "symmetry": "A", "relative_intensity": 2, "raman_active": true, "kinetic_energy": "O 70%"}, {"frequency_cm-1": 371, "symmetry": "A", "relative_intensity": 2, "raman_active": true, "kinetic_energy": "O 63%, Si 18%, Al 17%"}, {"frequency_cm-1": 377, "symmetry": "A", "relative_intensity": 2, "raman_active": true, "kinetic_energy": "O 76%"}, {"frequency_cm-1": 393, "symmetry": "A", "relative_intensity": 2, "raman_active": true, "kinetic_energy": "O 46%, Mg 26%, Si 16%"}, {"frequency_cm-1": 404, "symmetry": "A", "relative_intensity": 3, "raman_active": true, "kinetic_energy": "O 76%, Si 20%"}, {"frequency_cm-1": 411, "symmetry": "A", "relative_intensity": 12, "raman_active": true, "kinetic_energy": "O 71%, Si 16%"}, {"frequency_cm-1": 424, "symmetry": "A", "relative_intensity": 0, "raman_active": true, "kinetic_energy": "O 75%"}, {"frequency_cm-1": 426, "symmetry": "A", "relative_intensity": 27, "raman_active": true, "kinetic_energy": "O 69%, Si 20%"}, {"frequency_cm-1": 435, "symmetry": "A", "relative_intensity": 24, "raman_active": true, "kinetic_energy": "O 73%, Si 22%"}, {"frequency_cm-1": 446, "symmetry": "A", "relative_intensity": 11, "raman_active": true, "kinetic_energy": "O 74%"}, {"frequency_cm-1": 452, "symmetry": "A", "relative_intensity": 12, "raman_active": true, "kinetic_energy": "O 58%, Si 26%"}, {"frequency_cm-1": 461, "symmetry": "A", "relative_intensity": 10, "raman_active": true, "kinetic_energy": "O 84%"}, {"frequency_cm-1": 471, "symmetry": "A", "relative_intensity": 2, "raman_active": true, "kinetic_energy": "O 70%, Si 15%"}, {"frequency_cm-1": 477, "symmetry": "A", "relative_intensity": 11, "raman_active": true, "kinetic_energy": "O 65%, Si 20%"}, {"frequency_cm-1": 496, "symmetry": "A", "relative_intensity": 21, "raman_active": true, "kinetic_energy": "O 62%, Si 28%"}, {"frequency_cm-1": 517, "symmetry": "A", "relative_intensity": 11, "raman_active": true, "kinetic_energy": "O 70%"}, {"frequency_cm-1": 532, "symmetry": "A", "relative_intensity": 15, "raman_active": true, "kinetic_energy": "O 62%, Si 21%, Al 16%"}, {"frequency_cm-1": 583, "symmetry": "A", "relative_intensity": 5, "raman_active": true, "kinetic_energy": "O 45%, Si 43%"}, {"frequency_cm-1": 588, "symmetry": "A", "relative_intensity": 9, "raman_active": true, "kinetic_energy": "O 42%, Si 31%, Al 26%"}, {"frequency_cm-1": 626, "symmetry": "A", "relative_intensity": 0, "raman_active": true, "kinetic_energy": "Si 45%, O 30%, Al 23%"}, {"frequency_cm-1": 643, "symmetry": "A", "relative_intensity": 7, "raman_active": true, "kinetic_energy": "O 48%, Al 27%, Si 25%"}, {"frequency_cm-1": 661, "symmetry": "A", "relative_intensity": 2, "raman_active": true, "kinetic_energy": "Si 57%, O 26%, Al 16%"}, {"frequency_cm-1": 699, "symmetry": "A", "relative_intensity": 7, "raman_active": true, "kinetic_energy": "Si 50%, O 30%, Al 20%"}, {"frequency_cm-1": 722, "symmetry": "A", "relative_intensity": 8, "raman_active": true, "kinetic_energy": "Si 51%, O 26%, Al 23%"}, {"frequency_cm-1": 737, "symmetry": "A", "relative_intensity": 4, "raman_active": true, "kinetic_energy": "Si 70%, O 18%"}, {"frequency_cm-1": 750, "symmetry": "A", "relative_intensity": 1, "raman_active": true, "kinetic_energy": "Si 66%, O 19%"}, {"frequency_cm-1": 755, "symmetry": "A", "relative_intensity": 5, "raman_active": true, "kinetic_energy": "Si 55%, Al 25%, O 20%"}, {"frequency_cm-1": 783, "symmetry": "A", "relative_intensity": 7, "raman_active": true, "kinetic_energy": "Si 63%, O 21%, Al 16%"}, {"frequency_cm-1": 807, "symmetry": "A", "relative_intensity": 2, "raman_active": true, "kinetic_energy": "Si 76%, O 21%", "motion": "stretches Si–O"}, {"frequency_cm-1": 822, "symmetry": "A", "relative_intensity": 2, "raman_active": true, "kinetic_energy": "Si 54%, O 31%"}, {"frequency_cm-1": 867, "symmetry": "A", "relative_intensity": 32, "raman_active": true, "kinetic_energy": "O 78%, Si 22%", "motion": "stretches Si–O"}, {"frequency_cm-1": 944, "symmetry": "A", "relative_intensity": 25, "raman_active": true, "kinetic_energy": "O 73%, Si 24%", "motion": "stretches Si–O"}, {"frequency_cm-1": 956, "symmetry": "A", "relative_intensity": 47, "raman_active": true, "kinetic_energy": "O 68%, Si 31%", "motion": "stretches Si–O"}, {"frequency_cm-1": 1006, "symmetry": "A", "relative_intensity": 30, "raman_active": true, "kinetic_energy": "O 78%, Si 18%", "motion": "stretches Si–O"}, {"frequency_cm-1": 1039, "symmetry": "A", "relative_intensity": 79, "raman_active": true, "kinetic_energy": "O 75%, Si 25%", "motion": "stretches Si–O"}, {"frequency_cm-1": 1056, "symmetry": "A", "relative_intensity": 34, "raman_active": true, "kinetic_energy": "O 77%, Si 19%", "motion": "stretches Si–O"}, {"frequency_cm-1": 1058, "symmetry": "A", "relative_intensity": 3, "raman_active": true, "kinetic_energy": "O 78%, Si 20%", "motion": "stretches Si–O"}, {"frequency_cm-1": 1085, "symmetry": "A", "relative_intensity": 61, "raman_active": true, "kinetic_energy": "O 79%, Si 20%", "motion": "stretches Si–O"}, {"frequency_cm-1": 1106, "symmetry": "A", "relative_intensity": 10, "raman_active": true, "kinetic_energy": "O 72%, Si 27%", "motion": "stretches Si–O"}, {"frequency_cm-1": 1116, "symmetry": "A", "relative_intensity": 9, "raman_active": true, "kinetic_energy": "O 86%", "motion": "stretches Si–O"}, {"frequency_cm-1": 1133, "symmetry": "A", "relative_intensity": 100, "raman_active": true, "kinetic_energy": "O 78%, Si 18%", "motion": "stretches Si–O"}, {"frequency_cm-1": 1143, "symmetry": "A", "relative_intensity": 15, "raman_active": true, "kinetic_energy": "O 80%, Si 19%", "motion": "stretches Si–O"}, {"frequency_cm-1": 1171, "symmetry": "A", "relative_intensity": 14, "raman_active": true, "kinetic_energy": "O 74%, Si 25%", "motion": "stretches Si–O"}, {"frequency_cm-1": 1184, "symmetry": "A", "relative_intensity": 19, "raman_active": true, "kinetic_energy": "O 75%, Si 22%", "motion": "stretches Si–O"}, {"frequency_cm-1": 1203, "symmetry": "A", "relative_intensity": 7, "raman_active": true, "kinetic_energy": "O 82%, Si 16%", "motion": "stretches Si–O"}, {"frequency_cm-1": 1213, "symmetry": "A", "relative_intensity": 17, "raman_active": true, "kinetic_energy": "O 77%, Si 21%", "motion": "stretches Si–O"}]}, "ground_state": {"method": "r²SCAN", "program": "dft", "energy_above_hull_meV_per_atom": 57, "magnetic_order": "none"}, "notes_on_the_results": {"notes": ["The Born charges, as means over directions and each element's atoms, are 1.97 for Mg, 2.68 for Al, 3.26 for Si and −1.68 for O. A line's dipole needn't follow from the mean Born charges, since their principal values run from −3.20 to −0.99 for O."]}, "run_times": {"this_property": ["r²SCAN DFPT Γ-point phonons, permittivity and Born charges with their ground state (25 atoms, 32 k-points, further k-points of its own for the field's response): 96 s on 16 vCPUs (Intel Xeon)."]}}